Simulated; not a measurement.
{"formula": "Mg2BrCl3", "space_group": "R-3m", "property": "refractive index and optical absorption", "method": {"name": "r²SCAN+rVV10 by independent particles, moved to HSE06's gap, without excitons, local fields, phonons or spin–orbit coupling", "program": "dft", "known_error": "In our tests on 54 crystals with direct gaps over 1.2 eV, it missed the refractive index measured below the gap by 3% on average, while Abbe numbers were about a quarter too high, and absorption near the edge was often only half the measured."}, "notes": ["Local fields would lower the index and the absorption most for light polarised perpendicular to its layers. In our tests on four layered semiconductors, that index less the one within the layers was 0.2 to 0.6 too high, so a large birefringence may be half the real one, and a small one many times too small or of the wrong sign.", "The onsets rest on HSE06's gap, which is too narrow in such halides, and leave out excitons, which lower a real edge and so take back part of that error. In our tests on five, that gap lay from 1.5 eV under the measured edge of absorption to 0.3 above it.", "The remaining notes are on the crystal's structure and ground state.", "The gap of a halide in r²SCAN+rVV10 is typically 25 to 35% too narrow, by our tests."], "caution": "Some of these results are doubtful; see the notes after them.", "structure": {"cell": {"a": 7.346, "c": 18.01}, "sites": [["Mg", "3a", 0, 0, 0], ["Mg", "9e", 0.5, 0, 0], ["Br", "6c", 0, 0, 0.2459], ["Cl", "18h", 0.1657, 0.8343, 0.5921]], "relaxed_in": "r²SCAN+rVV10", "starting_structure": "a calculated one from the Alexandria database"}, "values": {"refractive_index_at_long_wavelengths": 1.74, "electronic_permittivity": 3.03, "refractive_index_at_589_nm": 1.76, "refractive_index_at_589_nm_by_polarisation": {"across c": 1.77, "along c": 1.75}, "birefringence_at_long_wavelengths": 0.021, "birefringence_at_589_nm": 0.022, "abbe_number": 48, "onset_of_direct_absorption_at_1_per_μm_eV": 6.61, "onset_above_band_gap_eV": 0.1, "onset_of_direct_absorption_at_10_per_μm_eV": 7.42, "direct_absorption_at_589_nm_per_μm": 0, "efficiency_of_an_ideal_solar_cell_0.5_μm_thick_by_direct_absorption_percent": 0.0}, "ground_state": {"method": "r²SCAN+rVV10", "program": "dft", "energy_above_hull_meV_per_atom": 5, "magnetic_order": "none"}, "notes_on_the_results": {"notes": ["Every transition is moved up by 0.56 eV, which makes the least direct gap 6.52 eV, as in HSE06. That is also its band gap.", "The transition across r²SCAN+rVV10's least direct gap, at Γ, is allowed: its Kane energy 2|p|²/m is 3.42 eV, as a mean over polarisations (0.00 across c and 10 along c).", "Some polarisation reaches 1 per μm at 6.53 eV, and at 6.69 eV all of them do, a spread of 0.16 eV. By axis, it is first reached at 6.69 eV across c and 6.53 eV along c.", "Up to 14 eV, the mean ε₂, smoothed by 0.1 eV, has a peak of 6.7 at 9.5 eV.", "Spin–orbit coupling, which is left out, narrows the band gap by 0.07 eV, and may move the onsets by as much."]}, "run_times": {"this_property": ["HSE06 single point with band energies (12 atoms, 25 k-points, bands at 3 k-points): 12 s on 16 vCPUs (AMD EPYC).", "r²SCAN+rVV10 single point with independent-particle optics (12 atoms, 4×4×4 k-mesh, 105 bands, k·p interpolation between the k-points): 27 s on 4 vCPUs (AMD EPYC).", "r²SCAN+rVV10 single point with independent-particle optics (12 atoms, 4×4×4 k-mesh, 1 k-point for the optics, 34 empty bands): 14 s on 4 vCPUs (AMD EPYC).", "Together these used 5.9 vCPU-minutes."]}}